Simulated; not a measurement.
{"formula": "RbNa2H3", "space_group": "Immm", "property": "orbital make-up of the electronic states", "method": {"name": "r²SCAN, with Löwdin's projections of the states", "program": "our DFT code", "known_error": "In our tests on 61 crystals, our DFT code and VASP agreed within 0.05 eV on a centre and 1 point on a share nine times in ten, but another choice of orbitals often changes a share by 10 to 60% of itself, and typically moves a centre by 0.1 eV, or by 0.3 for an early metal's d and 0.7 for a metal's p."}, "notes": ["Our DFT code projects the states on free atoms' orbitals, made orthogonal by Löwdin's method, and our own script averages over energy, so counts and shares are approximate.", "A shell's centre is the mean energy of the middle 80% of its filled states, over all its element's atoms, and its marks are the means around their 10% and 90% points. Its count includes its share of the bonds, so a formally empty shell has one too.", "Energies are from the valence-band top, and states are counted down to −12 eV, or −17 for Rb 4p. A shell may have gaps between its marks, so its centre is a mean and needn't be a level. Weight in a distant band can pull a mark far out, and the centre too.", "The shares of the highest filled and the lowest empty state are means over any states that are degenerate with them. Those within 0.3 eV can differ, since a flatter band nearby can outweigh that state.", "These states are calculated without spin–orbit coupling, which would split Rb 4p.", "The remaining notes are on the crystal's structure and ground state.", "The gap in r²SCAN is typically 20 to 30% too narrow, by our tests."], "caution": "Some of these results are doubtful; see the notes after them.", "values": {"filled_shells": {"Rb 4p": {"electrons_per_atom": 6.0, "centre_eV": -10.67, "lower_mark_eV": -10.8, "upper_mark_eV": -10.5}, "H 1s": {"electrons_per_atom": 1.6, "centre_eV": -0.94, "lower_mark_eV": -2.0, "upper_mark_eV": -0.3}}, "shares_within_0.3_eV_of_the_valence_band_top_percent": {"H 1s": 95, "the rest": 5}, "shares_within_0.3_eV_of_the_conduction_band_bottom_percent": {"H 1s": 6, "the rest": 94}, "shares_of_the_highest_filled_state_percent": {"H 1s": 96, "the rest": 4}, "shares_of_the_lowest_empty_state_percent": {"H 1s": 6, "the rest": 94}}, "structure": {"cell": {"a": 3.874, "b": 4.756, "c": 11.942}, "sites": [["Rb", "2a", 0, 0, 0], ["Na", "4i", 0, 0, 0.3109], ["H", "2c", 0.5, 0.5, 0], ["H", "4j", 0.5, 0, 0.2051]], "relaxed_in": "r²SCAN", "starting_structure": "a calculated one, made by putting other elements into a structure from the Materials Project or the Crystallography Open Database and relaxing it with the learned potential PET-OMat"}, "ground_state": {"method": "r²SCAN", "program": "our DFT code", "energy_above_hull_meV_per_atom": 14, "magnetic_order": "none"}, "notes_on_the_results": {"notes": ["The highest energy at which Rb 4p holds most of the states is −10.35 eV, and the next band begins 7.20 eV above that.", "The rest of the states lies in shells that aren't named, such as most elements' outer s, or in no orbital, as between the atoms. At the conduction-band bottom it is so large that the named shells are a poor description. Most metals' empty p shells aren't projected on, so their neighbours' counts and shares take in part of that weight."]}, "run_times": {"this_property": ["Our DFT code, r²SCAN single point with density of states (6 atoms, 7×7×7 k-mesh, 15×15×15 k-mesh for the density of states): 15 s on 16 vCPUs (Intel Xeon)."]}}